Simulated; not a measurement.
{"formula": "CaMgAu", "space_group": "P-62m", "property": "plasma frequency and Fermi velocity", "method": {"name": "r²SCAN", "program": "The DFT code and BoltzTraP2 26.3.1", "known_error": "In our tests on 28 metals, its plasma frequencies missed the measured ones by 13% in the median and were mostly too high, most of all in the magnets Fe and FeSn, at 1.7 and 2.6 times the measured."}, "notes": ["BoltzTraP2 interpolated the bands from 1342 irreducible k-points. The sums over the Fermi surface are at 300 K, without spin–orbit coupling. The plasma frequency is Drude's, unscreened. All electrons are taken to have one mean free path λ, which isn't calculated. Correlations that make electrons heavier are left out."], "caution": "The crystal's structure or ground state is in some doubt; see the notes after the results.", "structure": {"cell": {"a": 7.538, "c": 4.304}, "sites": [["Ca", "3f", 0.4103, 0, 0], ["Mg", "3g", 0.7553, 0, 0.5], ["Au", "1a", 0, 0, 0], ["Au", "2d", "1/3", "2/3", 0.5]], "relaxed_in": "r²SCAN", "starting_structure": "a calculated one from the Alexandria database"}, "values": {"plasma_frequency_eV": 4.29, "rms_fermi_velocity_1e5_m_per_s": 5.71, "resistivity_times_mean_free_path_1e-16_ohm_m2": 16.6, "lowest_plasma_frequency_eV": 4.01, "highest_plasma_frequency_eV": 4.81, "resistivity_times_mean_free_path_along_best_axis_1e-16_ohm_m2": 14.1, "resistivity_times_mean_free_path_along_worst_axis_1e-16_ohm_m2": 18.2}, "ground_state": {"method": "r²SCAN", "program": "dft", "energy_above_hull_meV_per_atom": 11, "magnetic_order": "none"}, "notes_on_the_results": {"notes": ["The plasma frequency is 4.01 eV in the ab plane and 4.81 along c, with a root mean square of 4.29. On their own k-mesh, these sums have 0.51 states per eV and atom at the Fermi level.", "The resistivity times λ is 18.2 × 10⁻¹⁶ Ω m² in the ab plane and 14.1 along c, with a harmonic mean of 16.6.", "The remaining notes are on the crystal's structure and ground state.", "The crystal lies 11 meV per atom above another structure of this formula, one from OQMD in space group Pnma."]}, "run_times": {"this_property": ["r²SCAN single point with band energies, 2 runs (9 atoms, 243 k-points): 19 s (bands at 42 k-points) and 31 s (bands at 96 k-points) on 4 vCPUs (AMD EPYC).", "r²SCAN single point with band energies, 7 runs (9 atoms, 243 k-points): from 20 s (bands at 528 k-points) to 44 s (bands at 1,342 k-points) on 16 vCPUs (AMD EPYC), summing to 3.6 min.", "BoltzTraP2, band interpolation and Boltzmann transport, 5 runs (9 atoms, 7 bands): from 8 s (42 irreducible k-points) to 29 s (1,342 irreducible k-points) on 4 vCPUs (AMD EPYC), summing to 74 s.", "Together these used 67 vCPU-minutes."]}}